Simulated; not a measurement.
{"formula": "Ca2NiAuN", "space_group": "P4/mmm", "property": "magnetic ground state among collinear orders", "method": {"name": "r²SCAN", "program": "dft", "known_error": "On metals of V to Ni other than oxides and halides in our tests, it told rightly whether a magnet has a net moment or is an antiferromagnet in 82 of 96, made strong magnets' net moments 14% too large on average, and gave moments to 13 of 22 that have no magnetic order. Its competing phases and elements may have used any of our builds. Put on one zero, their energies agreed within 0.13 meV per atom in nine of ten, but about one magnetic run in fifty ended in another state."}, "notes": ["The moments are spins alone, and a site's is that within a sphere whose radius is about 0.4 of its atom's shortest bond.", "Plain r²SCAN's moments in the antiferromagnetic metals that we tested were about right where the measured ones are large, but 1 to 2 μB too high where those are about 2 μB or less. Plain r²SCAN also gives moments, small or large, to many metals that have no magnetic order."], "caution": "Some of these results are doubtful; see the notes after them.", "structure": {"cell": {"a": 4.987, "c": 3.596}, "sites": [["Ca", "2e", 0, 0.5, 0.5], ["Ni", "1a", 0, 0, 0], ["Au", "1c", 0.5, 0.5, 0], ["N", "1b", 0, 0, 0.5]], "relaxed_in": "r²SCAN", "starting_structure": "a calculated one from the Alexandria database"}, "values": {"magnetic_order": "antiferromagnetic", "kind_of_order_is_decided_in_this_method": true, "net_moment_μB_per_formula_unit": 0.0, "site_moments_μB": {"Ni": [0.48, -0.48], "N": [0.17, -0.17]}, "list_of_orders": [{"order": "the ground state's order (spins opposed in all of the Ni–Ni pairs at 5.00 Å)", "energy_meV_per_magnetic_atom": -10.4}, {"order": "spins opposed in half of the Ni–Ni pairs at 5.00 Å", "energy_meV_per_magnetic_atom": -5.9}, {"order": "parallel spins", "energy_meV_per_magnetic_atom": -3.9}, {"order": "spins opposed in 3/4 of the Ni–Ni pairs at 5.00 Å (0.3 μB on Ni)", "energy_meV_per_magnetic_atom": -1.0}, {"order": "no moments", "energy_meV_per_magnetic_atom": 0}]}, "ground_state": {"method": "r²SCAN", "program": "dft", "energy_above_hull_meV_per_atom": 23}, "notes_on_the_results": {"notes": ["By their coarse meshes of k-points, the list's energies can be several meV off.", "Spins are parallel out to 3.60 Å, and opposed in all of the Ni–Ni pairs at 4.99 Å and in all at 6.15 Å. The spins form alternating (110) layers, 3.5 Å apart. The pairs that N bridges at over 140° are Ni–N–Ni at 3.60 Å (180°), all parallel. Only some starts reach its moments, and DFT often gives such a metal moments that the real one lacks, so this one's may not be real.", "This is the lowest state found from ten collinear starts. The list's distances and energies, per Ni, are from rougher runs with fewer k-points, on the structure relaxed from parallel spins. With the two compared states relaxed and with the full k-points, this state lies 9.7 meV per Ni below the state without moments.", "Its bands and formation energy have no values with spin–orbit coupling, since the further runs for that didn't find the crystal's magnetic state again.", "The sizes of their spin moments in μB with the coupling, and in brackets without it, are: Ni 0.54 (0.00), N 0.19 (0.00)."]}}